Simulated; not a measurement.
{"formula": "Bi2Sn2Se5", "space_group": "P-3m1", "property": "effective masses", "method": {"name": "r²SCAN+rVV10 without spin–orbit coupling or phonons, as the bare bands' conductivity masses, averaged over each edge's carriers at 300 K", "program": "The DFT code and BoltzTraP2 26.3.1", "known_error": "In our tests on two lead chalcogenides, of whose gaps spin–orbit coupling takes much, masses without it were about four times the measured ones or more."}, "notes": ["A carrier's mass is the harmonic mean over directions.", "The distance to the next band is the least at one k-point, among the states within 0.1 eV of the edge.", "Coordinates of k are in the reciprocal axes of the conventional cell.", "The remaining notes are on the crystal's structure and ground state.", "Without spin–orbit coupling, the gap in r²SCAN+rVV10 of a compound of Pb, Bi or Po can be far wider than the real one, as it is in PbTe and Bi₂Te₃.", "With spin–orbit coupling a gap in r²SCAN+rVV10 is usually too narrow, so it needn't be nearer the real one than the gap without."], "caution": "Some of these results are doubtful; see the notes after them.", "structure": {"cell": {"a": 4.182, "c": 16.697}, "sites": [["Bi", "2c", 0, 0, 0.3261], ["Sn", "2d", "1/3", "2/3", 0.1061], ["Se", "1a", 0, 0, 0], ["Se", "2d", "1/3", "2/3", 0.4173], ["Se", "2d", "1/3", "2/3", 0.7904]], "relaxed_in": "r²SCAN+rVV10", "starting_structure": "a calculated one, made by putting other elements into a structure from the Materials Project or the Crystallography Open Database and relaxing it with the learned potential PET-OMat"}, "values": {"electron_mass_mₑ": 0.22, "electron_masses_by_direction_mₑ": {"in the ab plane": 0.15, "along c": 1.0}, "electron_density_of_states_mass_mₑ": 0.25, "effective_density_of_conduction_states_at_300_K_per_cm3": 3.1e+18, "conduction_bottom_at": "Γ", "distance_to_the_next_conduction_band_eV": 0.74, "hole_mass_mₑ": 0.38, "hole_masses_by_direction_mₑ": {"in the ab plane": 0.4, "along c": 0.36}, "hole_density_of_states_mass_mₑ": 1.6, "effective_density_of_valence_states_at_300_K_per_cm3": 5.1e+19, "valence_top_at": "near k = (0, 0.39, 0.41)", "distance_to_the_next_valence_band_eV": 0.37}, "ground_state": {"method": "r²SCAN+rVV10", "program": "dft", "energy_above_hull_meV_per_atom": 18, "magnetic_order": "none"}, "notes_on_the_results": {"notes": ["Spin–orbit coupling, which is left out, takes much of HSE06's gap, so the real masses may be far from these, and even several times lighter.", "HSE06 puts the valence top at Γ, so the holes' masses may differ from these.", "Spin–orbit coupling may invert these bands, which would make these masses false."]}, "run_times": {"this_property": ["r²SCAN+rVV10 single point with band energies, 2 runs (9 atoms, 144 k-points): 10 s (bands at 1 k-point) and 15 s (bands at 36 k-points) on 4 vCPUs (AMD EPYC).", "r²SCAN+rVV10 single point with band energies, 5 runs (9 atoms, 144 k-points): from 15 s (bands at 201 k-points) to 24 s (bands at 320 k-points) on 16 vCPUs (AMD EPYC), summing to 93 s.", "BoltzTraP2, band interpolation and Boltzmann transport (9 atoms, 3 bands, 677 irreducible k-points): 37 s on 4 vCPUs (Intel Xeon).", "Together these used 29 vCPU-minutes."]}}